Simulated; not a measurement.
{"formula": "Nb3Se5Cl7", "space_group": "P2_1/m", "property": "relaxed structure and ground state", "method": {"name": "vdW-DF3-opt2", "program": "VASP 6.6.1", "in_general": "The crystal is relaxed with density functional theory in VASP, a plane-wave PAW code, using vdW-DF3-opt2, a nonlocal van der Waals functional, with spin. DFT starts from a learned potential's guess (PET-MAD or PET-OMat) where that lies near the starting structure, and from the starting structure too where the guess goes far. A few collinear magnetic orders are tried wherever a moment survives, and the relaxation keeps the starting symmetry unless such an order lowers it. All this is at 0 K, for perfectly ordered crystals, without zero-point energy, spin–orbit coupling or a Hubbard U. VASP gives the energies, forces and stresses, and our own optimiser moves the atoms and the cell, with the stress corrected for the finite cutoff."}, "values": {"volume_Å3_per_atom": 24.39, "density_g_per_cm3": 4.18, "formation_energy_eV_per_atom": -1.126, "band_gap_eV": 0.83, "least_direct_gap_eV": 0.89, "magnetic_order": "none"}, "structure": {"cell": {"a": 7.549, "b": 12.627, "c": 8.025, "beta": 106.91}, "sites": [["Nb", "2e", 0.095, 0.25, 0.0156], ["Nb", "4f", 0.4771, 0.1104, 0.4396], ["Se", "2e", 0.0701, 0.25, 0.7253], ["Se", "4f", 0.2081, 0.5302, 0.3677], ["Se", "4f", 0.31, 0.0265, 0.656], ["Cl", "2e", 0.2078, 0.25, 0.369], ["Cl", "2e", 0.5542, 0.25, 0.6848], ["Cl", "2e", 0.6794, 0.25, 0.3519], ["Cl", "4f", 0.1119, 0.6162, 0.9655], ["Cl", "4f", 0.3545, 0.117, 0.0953]], "relaxed_in": "vdW-DF3-opt2", "starting_structure": "a measured one from the Crystallography Open Database", "before_relaxation": {"space_group": "P2_1/m", "cell": {"a": 7.599, "b": 12.675, "c": 8.051, "beta": 106.27}, "sites": [["Nb", "2e", 0.0939, 0.25, 0.0223], ["Nb", "4f", 0.4767, 0.11, 0.4392], ["Se", "2e", 0.0697, 0.25, 0.7369], ["Se", "4f", 0.213, 0.5303, 0.3756], ["Se", "4f", 0.315, 0.0265, 0.657], ["Cl", "2e", 0.2108, 0.25, 0.375], ["Cl", "2e", 0.5545, 0.25, 0.6819], ["Cl", "2e", 0.6762, 0.25, 0.3532], ["Cl", "4f", 0.1094, 0.6164, 0.9596], ["Cl", "4f", 0.354, 0.1182, 0.0983]]}}, "measured": ["Measured at an unlisted temperature: a = 7.599 Å, b = 12.675 Å, c = 8.051 Å and β = 106.27° (Rijnsdorp and Jellinek, Journal of Solid State Chemistry 28, 149, 1979; COD 1525157). The relaxed volume is 1.7% smaller. In the measured cell, the relaxed fractional coordinates put every atom within 0.10 Å of its measured place."], "notes_on_the_results": {"notes": ["Relaxed Nb₃Se₅Cl₇: space group P2_1/m, 30 atoms in the primitive cell, 24.39 Å³ per atom, 4.18 g/cm³", "Neighbours: Nb1 has 1 Se at 2.28 Å and 5 Cl (2 at 2.34, 2 at 2.52 and 1 at 2.71 Å) [NbSeCl₅ octahedron, uneven bonds, angles 76 to 102°]. Nb2 has 4 Cl at 2.56 to 2.65 Å, 4 Se (1 at 2.62, 2 at 2.63 and 1 at 2.65 Å) and 1 Nb at 2.94 Å. Se1 has 1 Nb at 2.28 Å. Se2 and Se3 have 1 Se at 2.33 Å and 2 Nb at 2.62 to 2.65 Å. Cl1 has 3 Nb (2 at 2.62 and 1 at 2.71 Å). Cl2, Cl3 and Cl5 have 2 Nb at 2.52 to 2.65 Å (86 to 107° apart). Cl4 has 1 Nb at 2.34 Å.", "The strongest bonds, judged by their lengths, form chains, and the shortest contact between those is Se–Cl at 3.28 Å.", "Formation energy: −1.126 eV per atom, from bcc Nb (space group Im-3m), trigonal Se (space group P3_121) and Cl₂ molecules.", "Magnetism: no moments. No lower state came from starting with parallel or opposed spins.", "Band gap (vdW-DF3-opt2): 0.83 eV, indirect, from the zone-boundary point k = (0.5, 0, 0) to the zone-boundary point k = (0, 0, 0.5). The least direct gap is 0.89 eV, at the zone-boundary point k = (0.5, 0, 0). Here k is in the reciprocal axes of the conventional cell."]}, "run_times": {"this_calculation": ["VASP, vdW-DF3-opt2 single point, 4 runs (30 atoms): from 2.9 min (12 k-points, light settings) to 7.3 min (32 k-points) on 32 vCPUs, summing to 18 min.", "The learned potential PET-OMat, finite-difference Hessian to precondition DFT's relaxation, 3 runs (30 atoms): 11 to 16 s each on 4 vCPUs (Intel Xeon), summing to 40 s.", "VASP, vdW-DF3-opt2 relaxation, 3 runs (30 atoms): from 11 min (12 k-points, 3 steps) to 18 min (8 k-points, 9 steps) on 32 vCPUs, summing to 46 min.", "VASP, vdW-DF3-opt2 single point with band energies (30 atoms, 32 k-points, bands at 152 k-points): 34 min on 32 vCPUs (AMD EPYC).", "Together these used 52 vCPU-hours."]}}